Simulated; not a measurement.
{"formula": "FeNiP", "space_group": "P-62m", "property": "Bader charges", "method": {"name": "r²SCAN, with Bader's analysis of the density", "program": "our DFT code", "known_error": "In our tests on over 100 crystals, our DFT code's and VASP's mean charges of an element differed by 0.01 e in the median, and by about 0.3 e at most, in perchlorates, where our DFT code's match a calculation with all the electrons."}, "notes": ["Sites are numbered by element in the order of the structure's list, and are given only where an element's atoms differ by 0.05 e or more.", "A Bader charge is not an oxidation state: in a salt it's usually smaller, and in an alloy it also counts how the atoms share the space.", "Our own script averages the atoms' charges, and gives any maximum of the density on a bond between two like atoms of a non-metal or metalloid to those atoms.", "Electrons between the atoms, as in an electride, count as an atom's unless the density has a maximum there.", "The remaining notes are on the crystal's structure and ground state.", "A crystal with this formula and space group has been made, but this one began from another, predicted structure, and needn't have the same arrangement of atoms.", "r²SCAN puts the magnetic metals Cr, Fe and Co too low in energy beside many of their compounds, so one that has been made can seem unstable, most of all where that element is among its competing phases.", "r²SCAN can give a metal moments that are too large, or that the real one lacks, and can choose the wrong order."], "caution": "The crystal's structure or ground state is in some doubt; see the notes after the results.", "structure": {"cell": {"a": 5.809, "c": 3.375}, "sites": [["Fe", "3f", 0.2574, 0, 0], ["Ni", "3g", 0.5972, 0, 0.5], ["P", "1b", 0, 0, 0.5], ["P", "2c", "1/3", "2/3", 0]], "relaxed_in": "r²SCAN", "starting_structure": "a calculated one from the Open Quantum Materials Database"}, "values": {"mean_charges_e": {"Fe": 0.39, "Ni": 0.24, "P": -0.63}, "charges_of_unlike_sites_e": {"P1": -0.73, "P2": -0.58}, "mean_basin_volumes_Å3": {"Fe": 9.5, "Ni": 10.2, "P": 13.2}}, "ground_state": {"method": "r²SCAN", "program": "our DFT code", "energy_above_hull_meV_per_atom": 52, "magnetic_order": "antiferromagnetic"}, "notes_on_the_results": {"notes": ["The remaining notes are on the crystal's structure and ground state.", "The crystal lies 52 meV per atom above another structure of this formula, one built by analogy with a form of FeCoP, in space group Pnma.", "In its magnetic order, a distortion strains the crystal by up to 0.3% and shifts atoms by up to 0.02 Å, which is averaged out in the structure that is given."]}, "run_times": {"this_property": ["Our DFT code, r²SCAN single point with Bader charges (18 atoms, 800 k-points, spin-polarised): 4.0 min on 16 vCPUs (Intel Xeon)."]}}